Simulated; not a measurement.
{"formula": "Rb4LiCe3S8", "space_group": "R-3m", "property": "relaxed structure and formation energy", "method": {"name": "r²SCAN+rVV10", "program": "dft", "known_error": "On compounds with a large volume per atom in our tests, it missed measured formation enthalpies by 0.06 eV per atom and volumes by 1.7% on average. Its competing phases and elements may have used any of our builds. Put on one zero, their energies agreed within 0.13 meV per atom in nine of ten, but about one magnetic run in fifty ended in another state."}, "notes": ["A learned potential took the relaxation's first steps, and DFT finished it. No distortion of lower symmetry was looked for, except any that an order of spins or orbitals brings, so the crystal may be unstable against one.", "The hull is built from a list of measured and predicted phases of these elements, in the same method. Most of those were relaxed by a learned potential and then loosely by DFT, which in a few left the potential's cell as it was.", "The states at the Fermi level are averaged over about 0.1 eV.", "A label such as Rb1 counts that element's sites, in the structure's order.", "The formation energy is relative to bcc Rb, bcc Li, fcc Ce and orthorhombic S₈.", "Our list of phases has no other structure of this formula, so none was compared.", "r²SCAN leaves the 4f electron of trivalent Ce at the Fermi level, which can make an insulator a metal. A partly filled 4f shell has several states in r²SCAN, and a calculation can end in one that is up to 0.1 eV per atom above the lowest.", "r²SCAN+rVV10 can give a metal moments that are too large, or that the real one lacks, and can choose the wrong order.", "The moment on Ce is the spin alone, without the orbital moment, which opposes the spin and is usually larger."], "caution": "Some of these results are doubtful; see the notes after them.", "values": {"formation_energy_eV_per_atom": -1.872, "energy_above_hull_meV_per_atom": 29, "cohesive_energy_eV_per_atom": 4.53, "band_gap_eV": 0.0, "states_at_fermi_level_per_eV_per_atom": 0.91, "unenhanced_sommerfeld_coefficient_mJ_per_K2_per_mol_of_atoms": 2.15, "density_g_per_cm3": 3.82, "volume_Å3_per_atom": 27.89, "magnetic_order": "ferromagnetic", "kind_of_order_is_decided_in_this_method": false, "net_moment_μB_per_formula_unit": 1.0, "dimensions_of_bonding": 3, "is_polar": false, "nearest_neighbours_Å": {"Ce–S": 2.76, "Li–S": 2.85, "Rb–S": 3.28}, "neighbours": {"Rb1": "6 S at 3.28 Å [RbS₆ octahedron, angles 75 to 105°]", "Rb2": "6 S (2 at 3.29 and 4 at 3.36 Å) [RbS₆ octahedron, angles 77 to 103°]", "Li": "6 S at 2.85 Å [LiS₆ octahedron, angles 83 to 97°]", "Ce": "6 S (4 at 2.76 and 2 at 2.82 Å) [CeS₆ octahedron, angles 84 to 96°]", "S1": "3 Ce at 2.82 Å and 3 Rb at 3.29 Å", "S2": "2 Ce at 2.76 Å, 1 Li at 2.85 Å and 3 Rb (1 at 3.28 and 2 at 3.36 Å)"}, "lowest_mixture_of_other_formulas": [{"formula": "RbCeS2", "space_group": "R-3m", "share_of_atoms": 0.375, "formation_energy_eV_per_atom": -2.128, "structure_is_from": "the Materials Project"}, {"formula": "Rb2Li2CeS4", "space_group": "C2/m", "share_of_atoms": 0.281, "formation_energy_eV_per_atom": -1.735, "structure_is_from": "Alexandria"}, {"formula": "Rb2CeS3", "space_group": "C2/m", "share_of_atoms": 0.25, "formation_energy_eV_per_atom": -1.811, "structure_is_from": "Alexandria"}, {"formula": "RbCe2S6", "space_group": "Immm", "share_of_atoms": 0.094, "formation_energy_eV_per_atom": -1.725, "structure_is_by_analogy": true}], "energy_above_that_mixture_meV_per_atom": 29}, "structure": {"cell": {"a": 8.26, "c": 22.65}, "sites": [["Rb", "3a", 0, 0, 0], ["Rb", "9e", 0.5, 0, 0], ["Li", "3b", 0, 0, 0.5], ["Ce", "9d", 0.5, 0, 0.5], ["S", "6c", 0, 0, 0.233], ["S", "18h", 0.1615, 0.8385, 0.1029]], "relaxed_in": "r²SCAN+rVV10", "before_relaxation": {"source": "a calculated one from the Alexandria database", "space_group": "R-3m", "cell": {"a": 8.35, "c": 22.806}, "sites": [["Rb", "3a", 0, 0, 0], ["Rb", "9e", 0.5, 0, 0], ["Li", "3b", 0, 0, 0.5], ["Ce", "9d", 0.5, 0, 0.5], ["S", "6c", 0, 0, 0.232], ["S", "18h", 0.1606, 0.8394, 0.1037]]}}, "notes_on_the_results": {"notes": ["Through its 6 S, Li shares edges with 6 Ce. Through its 6 S, Ce shares edges with 2 Li and 4 Ce. That count leaves out Rb.", "The magnetic order is undecided, since the lowest states are too close to rank with confidence.", "The magnetic order is in doubt, since the runs that ranked the orders may have filled the orbitals differently.", "Any gap is under 0.05 eV. Its Fermi level lies less than 0.1 eV above a gap of about 1.0 eV, with 1 electron between them for every 16 atoms, and less than 0.1 eV below a gap of about 0.4 eV, with 2 holes between them for every 16 atoms."]}, "run_times": {"relaxation_and_ground_state": ["The learned potential PET-MAD, first guess at the structure, which DFT may not use (16 atoms): 21 s on 4 vCPUs (Intel Xeon).", "r²SCAN+rVV10 single point, 2 runs (16 atoms): 16 s (100 k-points, light settings) and 31 s (25 k-points, spin-polarised) on 4 vCPUs (Intel Xeon).", "r²SCAN+rVV10 single point, 3 runs (spin-polarised, light settings): from 27 s (32 atoms, 50 k-points) to 84 s (32 atoms, 64 k-points) on 16 vCPUs (Intel Xeon), summing to 2.6 min.", "r²SCAN+rVV10 relaxation, 2 runs (16 atoms, spin-polarised): 49 s (108 k-points, 6 steps) and 2.4 min (8×8×8 k-mesh, 3 steps) on 16 vCPUs (Intel Xeon).", "r²SCAN+rVV10 single point, 3 runs (spin-polarised, light settings): from 29 s (16 atoms, 128 k-points) to 68 s (32 atoms, 50 k-points) on 16 vCPUs (Intel Xeon), summing to 2.2 min.", "r²SCAN+rVV10 single point, 2 runs (spin-polarised): 10 min (16 atoms, 448 k-points) and 28 min (32 atoms, 256 k-points) on 32 vCPUs.", "r²SCAN+rVV10 relaxation, 2 runs (spin-polarised, 2 steps): 6.7 min (16 atoms, 448 k-points) and 17 min (32 atoms, 256 k-points) on 16 vCPUs (Intel Xeon).", "r²SCAN+rVV10 relaxation, 2 runs (spin-polarised, 2 steps): 16 min (16 atoms, 448 k-points) and 26 min (32 atoms, 256 k-points) on 32 vCPUs (Intel Xeon).", "r²SCAN+rVV10 single point with band energies, 3 runs (16 atoms, 448 k-points, spin-polarised): from 4.6 min (bands at 22 k-points) to 9.0 min (bands at 27 k-points) on 16 vCPUs, summing to 21 min.", "Together these used 57 vCPU-hours."]}}